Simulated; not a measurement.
{"case": "W in place of Ti at the interface of TiSi(111) on Si(001)", "method": "The results below are calculated by density functional theory, and not measured. Each follows the name of its functional. The learned potential PET-MAD relaxed 248 starting structures. From its lowest, r²SCAN in our DFT code (PAW, 500 eV, Gaussian smearing of 0.1 eV) relaxed 12 to 0.02 eV/Å on a shifted 3×2 k-mesh, and gave the listed sites' values on 6×4. The slab has a dipole correction. Its two ends are held, at the distance that PET-MAD's relaxation or else the clean cell gave, unless r²SCAN's stress across it was over 0.3 GPa and so reset that. HSE06, also in our DFT code, ran on the whole cell at r²SCAN's structures. Its value is its difference from r²SCAN on 3×2, added to r²SCAN's. Taking that on 2×1 instead moves the energies and shifts that are given by up to 0.02 eV. For 2 of HSE06's sites our DFT code warned that a state with a gap or unpaired electrons might lie lower, which wasn't pursued. Band edges are the bulk crystal's in the same functional, placed in the cell by the potential at its atoms. For the lower density, only each region's lowest site, and any undistorted rival of a distorted one, were relaxed again by r²SCAN in a wider cell, with spin where they had it and values on 2×3. The meshes leave a change of under about 0.03 eV between the densities unresolved. A site has spin only where a moment is given. Nothing has spin–orbit coupling.", "check_against_measurements": "This method failed its check against measurements: r²SCAN missed 14 segregation and partition energies at silicides and germanides by 0.46 eV (root mean square), against 0.28 eV for guessing zero, though nearly all of those rest on one study each and about half weren't at equilibrium. Its shifts at the lowest site missed 22 measured changes in the effective barrier, mostly at unknown densities of dopant, by 0.26 eV, against 0.29 eV for guessing no change, and had the right sign for only 11 of the 15 that were 0.1 eV or more. No measurement tested the segregation energy from the semiconductor's interior, which site is lowest, the barriers themselves, or any value in HSE06 or at the lower density.", "numerical_checks": "In 24 cases at contacts, r²SCAN single points in VASP came within 0.08 eV of our DFT code's for one segregation energy each and any shift, and a finer k-mesh moved those by up to 0.04 eV. A longer search found no lower site for that energy but for a form of Se in Si that only a dense sheet can take. A slab thinner by a fifth moved four dopants' energies at one contact by up to 0.07 eV from the semiconductor's interior and 0.13 eV from the metal's.", "limits": "This is one ordered interface at 0 K, with one dopant atom in each cell. It has no steps, dislocations, vacancies, clusters or second phases, which can dominate a real sample, and nothing tests whether so much of the dopant would dissolve.", "interface": "Calculated figures here are r²SCAN's, unless another method is named. TiSi (FeB type, space group Pnma, with a = 6.51, b = 3.63 and c = 4.99 Å before straining) is laid with its (111) face on Si(001), and its [1 0 −1] direction along the semiconductor's [1 0 0]. The semiconductor has r²SCAN's own lattice, and the contact is strained to fit it, by −0.3% along that direction and +1.3% across it, with a shear strain of 2.8%. This orientation was picked because it fits a small cell, and needn't be the one in which a real film grows. The Si ends in a plane of 6 Si, with 1 bond between those atoms. The next plane has 3 Si, and the one over it 4 Ti and 2 Si. The bonds from the semiconductor to the contact, up to 1.2 times the sum of the covalent radii, are 14 Si–Ti of 2.57 to 3.15 Å and 7 Si–Si of 2.34 to 2.54 Å. The slab has 29 Å of the semiconductor under 16 Å of the contact. The contact's far face is held on the strained crystal's sites, and is bare. Hydrogen closes every bond of the semiconductor's far face. The learned potential PET-MAD searched over where each crystal ends and how the two lie, with single atoms of Ti and Si added or removed, and r²SCAN relaxed 10 of its lowest structures. The lowest of those was taken. Short anneals with that potential then found no lower arrangement of the same atoms. The search may have missed a lower structure, and kept only abrupt ones, so any mixing or further reaction of the two crystals is left out. The structure wasn't compared with a measured one.", "definitions": "The segregation energy is that of the cell with W on the lowest site found at the interface, less that with it on the lowest found in one side's interior, both in place of Ti. It is negative where the dopant prefers the interface, which reaches from about 3.9 Å under the boundary to 3.5 Å over it. The boundary is the height at which Si, below, meets TiSi. The energies in sites count from that lowest site at the interface. Every cell is neutral and has one dopant, so in an interior too the dopants form a sheet. Its carriers can pass to the other side, 1 to 2 nm away, so that reference isn't a bulk crystal's at a set Fermi level. The shift is the doped cell's barrier for electrons less the clean cell's, from the electrostatic potential at the deep atoms of each side, so that it includes any band bending in the first 1 to 2 nm. The barrier for holes changes by as much the other way. A barrier lies between the Fermi level and a band edge of bulk Si, and is negative where the Fermi level is in that band. W was also tried in place of Si or as an interstitial, with DFT only where the potential put that near the lowest. Sites that replace different atoms are compared at the chemical potentials that the crystals Si and TiSi set.", "dopant_density_in_1e14_per_cm2": 1.12, "segregation_energy_eV": {"from the interior of TiSi": {"r2SCAN": -0.49, "HSE06": -0.5}}, "electron_barrier_shift_eV": {"r2SCAN": -0.05, "HSE06": -0.08}, "lowest_site_at_the_interface": {"relaxed_in": "r2SCAN", "place": "the second atomic layer of TiSi", "sort": "in place of Ti", "height_over_the_boundary_A": 1.3, "neighbours": "7 Si at 2.50 to 2.68 Å and 6 Ti at 3.09 to 3.54 Å", "replaces_atom": 163}, "barriers_eV": {"r2SCAN": {"clean": {"for electrons": 0.38, "for holes": 0.4}, "doped": {"for electrons": 0.33, "for holes": 0.45}}, "HSE06": {"clean": {"for electrons": 0.52, "for holes": 0.63}, "doped": {"for electrons": 0.44, "for holes": 0.71}}}, "at_a_lower_density_in_r2SCAN": {"dopant_density_in_1e14_per_cm2": 0.56, "segregation_energy_eV": {"from the interior of TiSi": -0.51}, "electron_barrier_shift_eV": -0.03, "neighbours_at_the_interface": "7 Si at 2.50 to 2.68 Å and 6 Ti at 3.10 to 3.53 Å"}, "over_all_sorts_of_site_in_r2SCAN": {"lowest_sort": {"at the interface": "in place of Ti", "inside Si": "as an interstitial", "inside TiSi": "in place of Ti"}, "segregation_energy_eV": {"from the interior of Si": -3.91, "from the interior of TiSi": -0.49}, "electron_barrier_shift_eV": -0.05}, "sites": [{"relaxed_in": "r2SCAN", "place": "the interior of Si", "sort": "as an interstitial", "height_over_the_boundary_A": -14.1, "neighbours": "10 Si at 2.44 to 2.75 Å", "counts_as_the_interface": false, "energy_eV": {"r2SCAN": 3.91}}, {"relaxed_in": "r2SCAN", "place": "the second atomic layer of TiSi", "sort": "in place of Ti", "height_over_the_boundary_A": 1.3, "neighbours": "7 Si at 2.50 to 2.68 Å and 6 Ti at 3.09 to 3.54 Å", "replaces_atom": 163, "counts_as_the_interface": true, "energy_eV": {"r2SCAN": 0.0, "HSE06": 0.0}, "electron_barrier_shift_eV": {"r2SCAN": -0.05, "HSE06": -0.08}}, {"relaxed_in": "r2SCAN", "place": "the second atomic layer of TiSi", "sort": "in place of Ti", "height_over_the_boundary_A": 1.6, "neighbours": "8 Si at 2.53 to 2.78 Å and 7 Ti at 3.12 to 3.60 Å", "replaces_atom": 148, "counts_as_the_interface": true, "energy_eV": {"r2SCAN": 0.47}, "electron_barrier_shift_eV": {"r2SCAN": -0.03}}, {"relaxed_in": "r2SCAN", "place": "the third atomic layer of TiSi", "sort": "in place of Ti", "height_over_the_boundary_A": 2.0, "neighbours": "7 Si at 2.44 to 2.71 Å and 7 Ti at 3.02 to 3.47 Å", "replaces_atom": 146, "counts_as_the_interface": true, "energy_eV": {"r2SCAN": 0.2}, "electron_barrier_shift_eV": {"r2SCAN": 0.01}}, {"relaxed_in": "r2SCAN", "place": "the third atomic layer of TiSi", "sort": "in place of Ti", "height_over_the_boundary_A": 2.0, "neighbours": "8 Si at 2.49 to 2.66 Å and 7 Ti at 3.10 to 3.61 Å", "replaces_atom": 160, "counts_as_the_interface": true, "energy_eV": {"r2SCAN": 0.25}, "electron_barrier_shift_eV": {"r2SCAN": -0.04}}, {"relaxed_in": "r2SCAN", "place": "the interior of TiSi", "sort": "in place of Ti", "height_over_the_boundary_A": 7.2, "neighbours": "7 Si at 2.52 to 2.73 Å and 10 Ti at 3.13 to 3.66 Å", "replaces_atom": 177, "counts_as_the_interface": false, "energy_eV": {"r2SCAN": 0.49, "HSE06": 0.5}}, {"relaxed_in": "r2SCAN", "place": "the interior of TiSi", "sort": "in place of Ti", "height_over_the_boundary_A": 9.2, "neighbours": "7 Si at 2.51 to 2.78 Å and 10 Ti at 3.11 to 3.62 Å", "replaces_atom": 188, "counts_as_the_interface": false, "energy_eV": {"r2SCAN": 0.53}}], "change_in_an_electrons_potential_energy": {"about": "In r²SCAN, with the dopant on that lowest site: the median over the other atoms in slices of 4 Å, against the deep atoms of Si.", "height_over_the_boundary_A": [-29, -26, -22, -18, -14, -10, -6, -2, 2, 6, 10, 14, 16], "eV": [0.0, 0.0, 0.0, 0.0, 0.0, 0.0, 0.0, 0.0, -0.01, 0.04, 0.05, 0.06, 0.06]}, "structures": {"about": "Cartesian positions in Å, both relaxed in r²SCAN. The doped one has the lowest site at the interface, and began from PET-MAD's relaxed structure. Atoms count from 1.", "cell": [[-7.6993, 0.0, 0.0], [-3.8496, -11.5489, 0.0], [0.0, 0.0, 59.9851]], "boundary_z": 36.85, "held_atoms": [1, 2, 9, 10, 17, 18, 25, 26, 33, 34, 41, 42, 49, 50, 51, 52, 53, 54, 55, 56, 57, 58, 59, 60, 201, 202, 203, 204, 205, 206, 208, 209, 235, 236, 237, 238, 239, 240, 242, 243], "clean": ["Si -3.858 -9.931 7.873", "Si -5.783 -1.884 9.159", "Si -9.633 -11.512 10.518", "Si -3.859 -3.852 11.878", "Si -3.859 -1.927 13.238", "Si -1.934 -5.774 14.599", "Si -1.934 -3.849 15.960", "Si -7.708 -7.699 17.322", "Si -3.858 -6.081 7.873", "Si -9.633 -9.583 9.159", "Si -9.633 -7.663 10.518", "Si -3.859 -0.001 11.878", "Si -7.708 -9.625 13.238", "Si -1.934 -1.924 14.599", "Si -5.784 -11.548 15.958", "Si -7.708 -3.849 17.321", "Si -7.708 -9.932 7.874", "Si -1.934 -1.884 9.160", "Si -5.783 -11.512 10.518", "Si -7.708 -3.851 11.878", "Si -7.708 -1.927 13.238", "Si -5.784 -5.774 14.599", "Si -5.784 -3.849 15.959", "Si -3.859 -7.699 17.322", "Si -7.708 -6.081 7.873", "Si -5.783 -9.584 9.159", "Si -5.783 -7.663 10.518", "Si -0.009 -0.001 11.878", "Si -3.859 -9.625 13.238", "Si -5.783 -1.924 14.598", "Si -9.633 -11.548 15.958", "Si -3.859 -3.849 17.321", "Si -7.708 -2.232 7.874", "Si -5.783 -5.734 9.159", "Si -5.783 -3.814 10.518", "Si -3.859 -7.701 11.877", "Si -3.859 -5.776 13.238", "Si -9.633 -9.622 14.599", "Si -9.633 -7.698 15.961", "Si -7.709 -11.548 17.319", "Si -3.858 -2.232 7.874", "Si -1.933 -5.734 9.159", "Si -1.934 -3.813 10.518", "Si -7.708 -7.701 11.877", "Si -7.708 -5.776 13.238", "Si -5.784 -9.622 14.599", "Si -5.784 -7.698 15.960", "Si -3.859 -11.548 17.318", "H -3.858 -11.405 7.670", "H -3.859 -9.365 6.500", "H -3.858 -5.515 6.500", "H -3.858 -7.554 7.671", "H -7.708 -9.365 6.501", "H -7.708 -11.405 7.671", "H -7.708 -7.554 7.670", "H -7.708 -5.514 6.500", "H -7.708 -3.705 7.672", "H -7.708 -1.666 6.501", "H -3.858 -1.666 6.501", "H -3.858 -3.705 7.672", "Si -7.708 -5.774 18.683", "Si -5.784 -9.627 20.043", "Si -5.783 -7.702 21.402", "Si -0.009 -0.003 22.768", "Si -3.858 -9.627 24.128", "Si -5.785 -1.927 25.503", "Si -5.781 -0.001 26.867", "Si -3.852 -3.879 28.206", "Si -7.708 -1.923 18.679", "Si -5.783 -5.774 20.045", "Si -5.784 -3.845 21.402", "Si -3.859 -7.702 22.764", "Si -3.860 -5.769 24.112", "Si -9.632 -9.630 25.491", "Si -9.638 -7.693 26.830", "Si -7.702 -11.546 28.231", "Si -3.859 -5.773 18.683", "Si -9.634 -9.626 20.043", "Si -9.633 -7.701 21.402", "Si -3.860 -0.003 22.767", "Si -7.709 -9.627 24.127", "Si -1.935 -1.923 25.498", "Si -5.781 -11.544 26.862", "Si -7.721 -3.861 28.213", "Si -3.859 -1.923 18.679", "Si -1.934 -5.773 20.044", "Si -1.934 -3.844 21.401", "Si -7.708 -7.703 22.762", "Si -7.708 -5.773 24.112", "Si -5.784 -9.626 25.488", "Si -5.784 -7.685 26.825", "Si -3.857 -11.543 28.232", "Si -7.709 -9.625 18.682", "Si -1.934 -1.922 20.039", "Si -1.934 -0.002 21.406", "Si -7.709 -3.843 22.763", "Si -7.708 -1.925 24.136", "Si -5.784 -5.766 25.470", "Si -5.787 -3.861 26.856", "Si -3.865 -7.692 28.187", "Si -3.859 -9.625 18.681", "Si -5.784 -1.923 20.040", "Si -5.785 -0.001 21.405", "Si -3.859 -3.842 22.761", "Si -3.861 -1.923 24.135", "Si -1.934 -5.775 25.467", "Si -1.935 -3.863 26.839", "Si -7.708 -7.675 28.177", "Si -3.834 -1.960 29.558", "Si -1.946 -5.809 30.969", "Si -1.917 -3.900 32.336", "Si -7.688 -7.703 33.789", "Si -7.536 -5.810 35.227", "Si -4.627 -9.305 37.504", "Si -7.704 -9.576 29.544", "Si -1.930 -1.958 30.955", "Si -5.820 -11.521 32.233", "Si -7.665 -3.937 33.686", "Si -7.725 -1.875 34.763", "Si -5.546 -5.709 36.749", "Si -7.713 -1.939 29.573", "Si -5.799 -5.791 30.933", "Si -5.770 -3.879 32.291", "Si -3.909 -7.658 33.743", "Si -3.757 -5.735 35.166", "Si -9.731 -9.607 36.410", "Si -3.865 -9.591 29.568", "Si -5.763 -1.968 30.894", "Si -9.607 -11.525 32.125", "Si -3.862 -3.886 33.678", "Si -3.902 -1.893 34.922", "Si -1.785 -5.181 36.422", "Si -3.862 -5.800 29.585", "Si -9.621 -9.547 30.902", "Si -9.637 -7.700 32.403", "Si -7.779 -11.535 33.571", "Si -7.758 -9.695 35.081", "Si -1.911 -1.661 36.153", "Si -7.728 -5.784 29.582", "Si -5.798 -9.578 30.922", "Si -5.808 -7.680 32.344", "Si -11.512 -11.526 33.430", "Si -3.900 -9.708 34.920", "Si -5.879 -1.820 36.225", "Si -10.914 -11.506 37.156", "Ti -4.500 -7.218 38.788", "Ti -10.299 -9.972 39.094", "Ti -1.637 -0.213 38.438", "Ti -7.243 -9.142 38.001", "Si -5.168 -9.632 39.776", "Si -9.566 -7.716 37.968", "Si -8.085 -11.374 38.860", "Ti -6.217 -5.627 41.394", "Ti -4.461 -8.285 41.789", "Ti -7.342 -10.124 41.067", "Ti -9.154 -7.418 40.612", "Si -3.677 -6.067 40.881", "Si -6.653 -7.752 40.055", "Si -9.891 -9.631 41.631", "Ti -6.252 -1.584 38.875", "Ti -4.589 -4.208 39.148", "Ti -7.573 -6.041 38.372", "Ti -1.547 -3.304 38.162", "Si -7.106 -3.908 39.760", "Si -3.768 -2.017 38.203", "Si -6.699 -3.687 37.422", "Si -2.442 -5.573 38.844", "Ti -4.274 -11.388 41.417", "Ti -6.360 -2.520 41.804", "Ti -1.608 -4.359 41.050", "Ti -3.332 -1.653 40.736", "Si -5.553 -0.270 40.892", "Si -0.796 -1.966 40.119", "Si -4.127 -3.877 41.646", "Si -5.817 -10.706 36.060", "Si -7.009 -7.982 42.409", "Ti -8.041 -3.951 44.092", "Ti -6.277 -6.632 44.466", "Ti -9.178 -8.443 43.778", "Ti -3.259 -5.760 43.397", "Si -8.807 -6.306 45.092", "Si -5.502 -4.405 43.543", "Si -8.435 -6.089 42.733", "Si -4.030 -7.981 44.320", "Ti -2.165 -2.271 46.767", "Ti -8.088 -4.965 47.145", "Ti -3.293 -6.780 46.456", "Ti -5.072 -4.099 46.066", "Si -2.927 -4.641 47.770", "Si -7.316 -2.735 46.230", "Si -2.535 -4.412 45.436", "Si -5.842 -6.319 47.005", "Ti -3.985 -0.604 49.421", "Ti -2.210 -3.310 49.804", "Ti -5.107 -5.107 49.157", "Ti -6.876 -2.434 48.763", "Si -4.719 -2.963 50.497", "Si -1.430 -1.076 48.913", "Si -4.356 -2.752 48.125", "Si -7.660 -4.658 49.681", "Ti -9.635 -10.484 52.133", "Ti -4.007 -1.614 52.528", "Ti -6.910 -3.435 51.829", "Ti -0.989 -0.756 51.433", "Si -6.541 -1.296 53.156", "Si -7.087 -10.945 51.591", "Si -6.147 -1.068 50.814", "Si -1.759 -2.974 52.371", "Si -4.125 -10.956 53.485", "Si -1.207 -2.220 42.437", "Ti -6.129 -9.712 44.083", "Ti -0.489 -0.851 44.480", "Ti -3.399 -2.672 43.774", "Ti -9.024 -11.529 43.401", "Si -3.029 -0.530 45.101", "Si -3.569 -10.170 43.543", "Si -2.627 -0.305 42.766", "Si -5.946 -2.209 44.328", "Ti -7.948 -8.043 46.763", "Ti -6.158 -10.738 47.150", "Ti -5.216 -1.004 46.460", "Ti -10.848 -9.870 46.065", "Si -8.703 -10.412 47.772", "Si -5.394 -8.511 46.228", "Si -8.310 -10.184 45.439", "Si -7.762 -0.543 47.011", "Ti -9.760 -6.379 49.422", "Ti -7.983 -9.082 49.804", "Ti -10.882 -10.882 49.160", "Ti -4.953 -8.207 48.763", "Si -10.494 -8.737 50.497", "Si -7.205 -6.851 48.911", "Si -10.134 -8.525 48.124", "Si -5.734 -10.431 49.683", "Ti -3.860 -4.710 52.133", "Ti -9.781 -7.388 52.528", "Ti -4.986 -9.209 51.829", "Ti -6.764 -6.531 51.433", "Si -4.616 -7.071 53.156", "Si -9.012 -5.170 51.591", "Si -4.222 -6.841 50.812", "Si -7.533 -8.748 52.371", "Si -6.050 -5.181 53.485"], "doped": ["Si -3.858 -9.931 7.875", "Si -5.783 -1.884 9.161", "Si -9.631 -11.512 10.520", "Si -3.856 -3.852 11.880", "Si -3.855 -1.927 13.241", "Si -1.930 -5.774 14.603", "Si -1.929 -3.849 15.963", "Si -7.703 -7.700 17.326", "Si -3.858 -6.081 7.875", "Si -9.633 -9.583 9.161", "Si -9.631 -7.662 10.520", "Si -3.857 -0.001 11.881", "Si -7.705 -9.625 13.241", "Si -1.930 -1.925 14.602", "Si -5.779 -11.548 15.962", "Si -7.703 -3.850 17.325", "Si -7.708 -9.932 7.875", "Si -1.934 -1.884 9.161", "Si -5.782 -11.512 10.520", "Si -7.706 -3.851 11.880", "Si -7.705 -1.927 13.241", "Si -5.780 -5.774 14.603", "Si -5.778 -3.849 15.963", "Si -3.853 -7.700 17.326", "Si -7.708 -6.081 7.875", "Si -5.783 -9.583 9.161", "Si -5.782 -7.663 10.520", "Si -0.007 -0.002 11.881", "Si -3.855 -9.625 13.241", "Si -5.780 -1.925 14.602", "Si -9.628 -11.548 15.961", "Si -3.853 -3.850 17.325", "Si -7.708 -2.232 7.876", "Si -5.783 -5.734 9.160", "Si -5.782 -3.814 10.520", "Si -3.856 -7.700 11.880", "Si -3.855 -5.776 13.241", "Si -9.629 -9.623 14.602", "Si -9.628 -7.699 15.964", "Si -7.703 -11.549 17.323", "Si -3.858 -2.232 7.876", "Si -1.933 -5.733 9.160", "Si -1.932 -3.813 10.520", "Si -7.706 -7.700 11.880", "Si -7.705 -5.776 13.241", "Si -5.780 -9.623 14.602", "Si -5.778 -7.699 15.964", "Si -3.853 -11.549 17.322", "H -3.858 -11.404 7.672", "H -3.859 -9.365 6.502", "H -3.858 -5.515 6.502", "H -3.858 -7.554 7.672", "H -7.708 -9.365 6.502", "H -7.708 -11.405 7.673", "H -7.708 -7.554 7.671", "H -7.708 -5.514 6.502", "H -7.708 -3.705 7.674", "H -7.708 -1.666 6.503", "H -3.858 -1.666 6.502", "H -3.858 -3.705 7.674", "Si -7.702 -5.774 18.687", "Si -5.776 -9.628 20.047", "Si -5.774 -7.703 21.407", "Si 0.000 -0.004 22.773", "Si -3.848 -9.629 24.133", "Si -5.774 -1.928 25.510", "Si -5.769 -0.001 26.873", "Si -3.839 -3.882 28.211", "Si -7.702 -1.924 18.683", "Si -5.777 -5.775 20.050", "Si -5.776 -3.846 21.407", "Si -3.850 -7.703 22.769", "Si -3.850 -5.771 24.119", "Si -9.622 -9.632 25.496", "Si -9.625 -7.696 26.836", "Si -7.691 -11.546 28.238", "Si -3.852 -5.774 18.687", "Si -9.627 -9.627 20.047", "Si -9.625 -7.702 21.408", "Si -3.852 -0.004 22.772", "Si -7.699 -9.629 24.132", "Si -1.926 -1.924 25.504", "Si -5.769 -11.545 26.869", "Si -7.709 -3.863 28.220", "Si -3.852 -1.924 18.684", "Si -1.927 -5.774 20.050", "Si -1.925 -3.846 21.407", "Si -7.699 -7.705 22.767", "Si -7.697 -5.776 24.119", "Si -5.773 -9.628 25.493", "Si -5.771 -7.690 26.834", "Si -3.845 -11.545 28.239", "Si -7.702 -9.626 18.686", "Si -1.927 -1.924 20.045", "Si -1.926 -0.003 21.411", "Si -7.700 -3.845 22.769", "Si -7.699 -1.926 24.142", "Si -5.773 -5.770 25.478", "Si -5.776 -3.863 26.863", "Si -3.850 -7.697 28.195", "Si -3.852 -9.626 18.685", "Si -5.777 -1.924 20.045", "Si -5.776 -0.002 21.410", "Si -3.850 -3.843 22.768", "Si -3.851 -1.925 24.141", "Si -1.924 -5.777 25.474", "Si -1.923 -3.865 26.845", "Si -7.697 -7.680 28.185", "Si -3.823 -1.960 29.560", "Si -1.933 -5.815 30.975", "Si -1.907 -3.899 32.331", "Si -7.674 -7.710 33.793", "Si -7.550 -5.800 35.202", "Si -4.611 -9.292 37.502", "Si -7.692 -9.578 29.557", "Si -1.920 -1.956 30.956", "Si -5.799 -11.522 32.237", "Si -7.657 -3.927 33.675", "Si -7.697 -1.872 34.770", "Si -5.599 -5.700 36.727", "Si -7.699 -1.940 29.580", "Si -5.785 -5.794 30.937", "Si -5.754 -3.882 32.293", "Si -3.897 -7.656 33.765", "Si -3.765 -5.719 35.184", "Si -9.702 -9.598 36.411", "Si -3.848 -9.595 29.579", "Si -5.748 -1.968 30.901", "Si -9.581 -11.535 32.148", "Si -3.847 -3.884 33.679", "Si -3.854 -1.899 34.934", "Si -1.784 -5.281 36.479", "Si -3.848 -5.804 29.589", "Si -9.607 -9.556 30.920", "Si -9.627 -7.702 32.415", "Si -7.743 -11.532 33.593", "Si -7.719 -9.695 35.103", "Si -1.862 -1.760 36.197", "Si -7.715 -5.787 29.587", "Si -5.782 -9.576 30.931", "Si -5.791 -7.678 32.354", "Si -11.497 -11.522 33.439", "Si -3.879 -9.714 34.936", "Si -5.831 -1.812 36.224", "Si -10.885 -11.499 37.129", "Ti -4.501 -7.191 38.783", "Ti -10.268 -9.959 39.073", "Ti -1.609 -0.213 38.442", "Ti -7.238 -9.137 37.992", "Si -5.151 -9.623 39.768", "Si -9.569 -7.662 37.937", "Si -8.053 -11.378 38.843", "Ti -6.230 -5.621 41.390", "Ti -4.458 -8.280 41.786", "Ti -7.338 -10.120 41.053", "Ti -9.151 -7.403 40.606", "Si -3.689 -6.054 40.894", "Si -6.645 -7.757 40.057", "Si -9.886 -9.628 41.620", "Ti -6.235 -1.600 38.847", "Ti -4.615 -4.206 39.145", "Ti -7.565 -6.033 38.413", "W -1.519 -3.344 38.182", "Si -7.126 -3.903 39.758", "Si -3.724 -2.027 38.177", "Si -6.767 -3.658 37.390", "Si -2.437 -5.554 38.910", "Ti -4.270 -11.384 41.406", "Ti -6.373 -2.519 41.792", "Ti -1.620 -4.337 41.109", "Ti -3.317 -1.662 40.721", "Si -5.543 -0.267 40.872", "Si -0.783 -1.963 40.132", "Si -4.146 -3.869 41.647", "Si -5.780 -10.734 36.081", "Si -7.010 -7.980 42.406", "Ti -8.052 -3.947 44.084", "Ti -6.279 -6.627 44.467", "Ti -9.183 -8.439 43.775", "Ti -3.267 -5.753 43.395", "Si -8.811 -6.304 45.097", "Si -5.514 -4.399 43.543", "Si -8.437 -6.091 42.743", "Si -4.033 -7.976 44.318", "Ti -2.170 -2.266 46.763", "Ti -8.091 -4.960 47.147", "Ti -3.297 -6.776 46.458", "Ti -5.080 -4.094 46.062", "Si -2.932 -4.638 47.771", "Si -7.321 -2.731 46.226", "Si -2.541 -4.408 45.435", "Si -5.845 -6.314 47.005", "Ti -3.986 -0.602 49.419", "Ti -2.212 -3.308 49.803", "Ti -5.110 -5.105 49.157", "Ti -6.878 -2.432 48.761", "Si -4.720 -2.962 50.497", "Si -1.431 -1.074 48.912", "Si -4.359 -2.750 48.123", "Si -7.661 -4.656 49.681", "Ti -9.635 -10.484 52.133", "Ti -4.007 -1.614 52.528", "Ti -6.910 -3.435 51.829", "Ti -0.989 -0.756 51.433", "Si -6.541 -1.296 53.156", "Si -7.087 -10.945 51.591", "Si -6.148 -1.067 50.812", "Si -1.759 -2.974 52.371", "Si -4.125 -10.956 53.485", "Si -1.211 -2.205 42.447", "Ti -6.130 -9.707 44.076", "Ti -0.490 -0.840 44.478", "Ti -3.411 -2.662 43.775", "Ti -9.029 -11.526 43.391", "Si -3.031 -0.523 45.100", "Si -3.570 -10.162 43.535", "Si -2.633 -0.298 42.758", "Si -5.955 -2.202 44.324", "Ti -7.948 -8.042 46.760", "Ti -6.162 -10.733 47.150", "Ti -5.221 -1.000 46.457", "Ti -10.852 -9.866 46.060", "Si -8.705 -10.409 47.771", "Si -5.397 -8.507 46.226", "Si -8.313 -10.181 45.433", "Si -7.766 -0.538 47.010", "Ti -9.762 -6.378 49.420", "Ti -7.985 -9.081 49.805", "Ti -10.883 -10.880 49.159", "Ti -4.955 -8.206 48.761", "Si -10.495 -8.736 50.497", "Si -7.207 -6.849 48.910", "Si -10.136 -8.524 48.123", "Si -5.735 -10.430 49.682", "Ti -3.860 -4.710 52.133", "Ti -9.781 -7.388 52.528", "Ti -4.986 -9.209 51.829", "Ti -6.764 -6.531 51.433", "Si -4.616 -7.071 53.156", "Si -9.012 -5.170 51.591", "Si -4.224 -6.841 50.812", "Si -7.533 -8.748 52.371", "Si -6.050 -5.181 53.485"]}, "run_times": ["r²SCAN relaxation in our DFT code, 13 runs (243 to 244 atoms): 374 to 715 s each on 16 vCPUs (AMD EPYC).", "search of the dopant's sites with the learned potential PET-MAD (243 atoms): 2,125 s on 16 vCPUs (AMD EPYC).", "r²SCAN single point in our DFT code, 9 runs (2 to 244 atoms): 3 to 590 s each on 16 vCPUs (AMD EPYC).", "r²SCAN single point in our DFT code, 11 runs (243 to 486 atoms): 267 to 833 s each on 32 vCPUs (AMD EPYC).", "HSE06 single point in our DFT code, 3 runs (243 atoms): 233 to 401 s each on 60 vCPUs (AMD EPYC, Intel Xeon).", "HSE06 single point in our DFT code, 3 runs (243 atoms): 135 to 172 s each on 32 vCPUs (AMD EPYC).", "r²SCAN relaxation in our DFT code, 3 runs (486 atoms): 587 to 873 s each on 32 vCPUs (AMD EPYC).", "r²SCAN band edges of a bulk crystal in our DFT code, 2 runs (2 atoms): 5 s each on 16 vCPUs (AMD EPYC).", "HSE06 band edges of a bulk crystal in our DFT code (2 atoms): 7 s on 16 vCPUs (AMD EPYC)."]}